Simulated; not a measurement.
{"formula": "Sm2Ni2In", "space_group": "Cmmm", "property": "orbital make-up of the electronic states", "method": {"name": "r²SCAN, with Löwdin's projections of the states", "program": "our DFT code", "known_error": "In our tests on 61 crystals, our DFT code and VASP agreed within 0.05 eV on a centre and 1 point on a share nine times in ten, but another choice of orbitals often changes a share by 10 to 60% of itself, and typically moves a centre by 0.1 eV, or by 0.3 for an early metal's d and 0.7 for a metal's p."}, "notes": ["Our DFT code projects the states on free atoms' orbitals, made orthogonal by Löwdin's method, and our own script averages over energy, so counts and shares are approximate.", "A shell's centre is the mean energy of the middle 80% of its filled states, over all its element's atoms, and its marks are the means around their 10% and 90% points. Its count includes its share of the bonds, so a formally empty shell has one too.", "Energies are from the Fermi level, and states are counted down to −12 eV, or −17 for Sm 5d, In 5s and In 5p. A shell may have gaps between its marks, so its centre is a mean and needn't be a level. Weight in a distant band can pull a mark far out, and the centre too.", "Densities of states are of both spins, and are converged to about 5%, except beside narrow peaks and in dips. Those at the Fermi level are averaged over about 0.1 eV, so beside a steep edge they take in its tail.", "The rest of the states lies in shells that aren't named, such as most elements' outer s, or in no orbital, as between the atoms. Most metals' empty p shells aren't projected on, so their neighbours' counts and shares take in part of that weight.", "The d shell of Sm is wide enough to take in part of the neighbours' states, so its weight in the filled states and at the Fermi level can be too high.", "These states are calculated without spin–orbit coupling, which would split In 5p.", "The remaining notes are on the crystal's structure and ground state.", "Sm is calculated as trivalent, with its 4f electrons held in the core, so their moment and levels are left out. Its PAW file is pslibrary's, regenerated with an added f projector that was set by agreement with VASP."], "values": {"filled_shells": {"Sm 5d": {"electrons_per_atom": 2.3, "centre_eV": -2.19, "lower_mark_eV": -4.6, "upper_mark_eV": -0.4}, "Ni 3d": {"electrons_per_atom": 8.9, "centre_eV": -1.85, "lower_mark_eV": -2.8, "upper_mark_eV": -0.8}, "In 5s": {"electrons_per_atom": 1.2, "centre_eV": -5.61, "lower_mark_eV": -6.9, "upper_mark_eV": -2.8}, "In 5p": {"electrons_per_atom": 2.2, "centre_eV": -1.88, "lower_mark_eV": -4.5, "upper_mark_eV": -0.4}}, "states_at_the_fermi_level_per_eV_per_atom": 0.56, "mean_states_per_eV_per_atom_in_ranges_from_the_fermi_level": {"−1.5 to 0 eV": 1.25, "−0.3 to 0 eV": 0.57, "0 to 0.3 eV": 0.6, "0 to 1.5 eV": 0.7}, "shares_at_the_fermi_level_percent": {"Sm 5d": 39, "Ni 3d": 29, "In 5p": 16, "In 5s": 2, "the rest": 14}, "states_at_the_fermi_level_per_eV_per_atom_of_its_element": {"Sm 5d": 0.55, "Ni 3d": 0.41, "In 5s": 0.045, "In 5p": 0.44}}, "structure": {"cell": {"a": 3.924, "b": 14.378, "c": 3.762}, "sites": [["Sm", "4i", 0, 0.137, 0], ["Ni", "4j", 0, 0.2989, 0.5], ["In", "2c", 0.5, 0, 0.5]], "relaxed_in": "r²SCAN", "starting_structure": "a calculated one from the Materials Project"}, "ground_state": {"method": "r²SCAN", "program": "our DFT code", "energy_above_hull_meV_per_atom": 0, "magnetic_order_without_4f_moments": "none"}, "notes_on_the_results": {"notes": ["Within 1.5 eV of the Fermi level the density of states, per eV and atom and averaged over about 0.1 eV, is highest (2.49) at −1.45 eV. It stays above half of that from −2.98 to −0.98 eV. Within 1.5 eV of the Fermi level it is lowest (0.55) at +0.10 eV."]}, "run_times": {"this_property": ["Our DFT code, r²SCAN single point with density of states (5 atoms, 810 k-points, 5,202-point k-mesh for the density of states): 28 s on 16 vCPUs (AMD EPYC)."]}}